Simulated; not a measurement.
{"formula": "Ca2Cr2O5", "space_group": "Ima2", "property": "lattice thermal conductivity", "of": {"temperature_K": 600}, "method": {"name": "the phonons' Boltzmann equation with three-phonon, four-phonon and isotope scattering but none by spins, and wave-like tunnelling between branches, on forces from r²SCAN+U", "program": "The DFT code, phono3py 4.13 and FourPhonon 1.3, with our own scripts for the force constants", "known_error": "In our test of r²SCAN near 300 K on 7 crystals with such strongly damped phonons, it was typically a factor of 1.4 from the measured value, and mostly too low. None of those was a metal or a magnet, or held hydrogen."}, "notes": ["The crystal is taken as perfectly ordered, and any mixing of its elements on one kind of site, as in a solid solution, would usually lower the conductivity, and greatly if their masses differ widely.", "The conductivity is a mean over directions, for the perfect lattice as it is at 0 K, whether or not that survives to this temperature.", "The force constants were fitted to the forces in 40 randomly displaced supercells, with Born charges found by perturbation theory with PBEsol+U, on the crystal as relaxed in that, with a U of 2.8 eV on Cr.", "The forces are those of the antiferromagnetic state that was calculated, at 0 K. Heat that the spins carry is left out, and so is their scattering of phonons. That scattering would lower the lattice's part, above all where the spins are disordered. In our test at 300 K, MnF₂, MnO and MnTe, and NiO and Fe₂O₃ with a U, came out at 0.7 to 1.4 times their measured conductivities, but Cr₂O₃ at 3.4 times.", "The strongest bonds set the cubic forces' share, which says little of a loosely held atom.", "The carriers' medians are weighted by the heat that each mode carries, and that of the free path needn't be the product of the other two. These medians follow whichever modes still carry the heat, so more scattering can raise them.", "Branches are counted from the lowest at each wavevector.", "The phonons' mesh has 378 wavevectors, and a listed mode's share of the heat is that of all its equivalent wavevectors together. The modes nearest Γ also stand for the longer waves that the mesh misses, so their shares, and those of the lowest frequencies, depend on the mesh. The four-phonon rates are sampled at random, so the lifetime and share of a mode that is scattered mostly that way can be far off.", "Tunnelling between branches is in the conductivity, and is left out of the shares of the heat and of the medians.", "The grains' walls are taken to scatter every phonon. The values by axis within one grain have the bulk crystal's tunnelling.", "An element's sites are numbered in the order in which the structure lists them.", "The heat capacity and the diffusivity too are the vibrations' alone.", "Wavevectors q are in the reciprocal axes of the conventional cell. After ≡ comes the shortest equivalent one.", "The remaining notes are on the crystal's structure and ground state.", "In our tests on oxides, the gap in r²SCAN with a U missed measured ones by 0.5 eV on average, and was about as often too wide as too narrow.", "r²SCAN+U can choose the wrong magnetic order, or give one to a crystal that really has none."], "caution": "Some of these results are doubtful; see the notes after them.", "structure": {"cell": {"a": 14.945, "b": 5.521, "c": 5.341}, "sites": [["Ca", "8c", 0.1039, 0.0213, 0], ["Cr", "4a", 0, 0, 0.4953], ["Cr", "4b", 0.25, 0.5663, 0.0489], ["O", "4b", 0.25, 0.6197, 0.4026], ["O", "8c", 0.013, 0.7483, 0.2466], ["O", "8c", 0.1357, 0.0576, 0.4856]], "relaxed_in": "r²SCAN+U (U = 1 eV on Cr)", "starting_structure": "a calculated one from the Materials Project"}, "values": {"conductivity_W_per_m_K": 2.2, "conductivity_by_axis_W_per_m_K": {"a": 2.3, "b": 2.3, "c": 2.1}, "isotopically_pure_conductivity_W_per_m_K": 2.2, "conductivity_in_100_nm_grains_W_per_m_K": 2.1, "conductivity_by_axis_within_one_100_nm_grain_W_per_m_K": {"a": 2.1, "b": 2.1, "c": 1.9}, "frequency_below_which_heat_is_carried_in_100_nm_grains_cm-1": {"50%": 89, "90%": 410}, "percent_of_heat_by_the_lowest_three_branches_in_100_nm_grains": 55, "lattice_thermal_diffusivity_mm2_per_s": 0.71, "isochoric_heat_capacity_MJ_per_m3_K": 3.16, "heat_carriers": {"median_free_path_nm": 5.4, "median_speed_km_per_s": 3.4, "median_lifetime_ps": 1.5, "percent_of_heat_capacity_that_carries_half_the_heat": 0.67}, "frequency_below_which_heat_is_carried_cm-1": {"50%": 71, "90%": 396}, "percent_of_heat_by_frequency_cm-1": {"0 to 50": 32, "50 to 100": 27, "100 to 150": 11, "150 to 200": 5, "200 to 250": 5, "250 to 300": 5, "300 to 350": 2, "350 to 400": 4, "400 to 450": 4, "450 to 500": 3, "over 500": 2}, "percent_of_heat_by_branch": {"1": 26, "2": 24, "3": 11, "4": 2, "5": 2, "6": 2, "7 to 54": 33}, "modes_that_carry_the_most_heat": [{"branch": 1, "at": "q = (0, 1/7, 0)", "equivalent_wavevectors": 2, "frequency_cm-1": 34, "speed_km_per_s": 3.8, "lifetime_ps": 15, "percent_of_heat": 3.4}, {"branch": 1, "at": "q = (1/3, 1/7, 1/9)", "equivalent_wavevectors": 8, "frequency_cm-1": 51, "speed_km_per_s": 3.5, "lifetime_ps": 5.7, "percent_of_heat": 3.0}, {"branch": 2, "at": "q = (1/3, 0, 0)", "equivalent_wavevectors": 2, "frequency_cm-1": 29, "speed_km_per_s": 3.8, "lifetime_ps": 16, "percent_of_heat": 3.0}, {"branch": 3, "at": "q = (0, 1/7, 0)", "equivalent_wavevectors": 2, "frequency_cm-1": 64, "speed_km_per_s": 6.7, "lifetime_ps": 4.1, "percent_of_heat": 3.0}, {"branch": 2, "at": "q = (0, 0, 1/9)", "equivalent_wavevectors": 2, "frequency_cm-1": 31, "speed_km_per_s": 4.4, "lifetime_ps": 12, "percent_of_heat": 2.8}, {"branch": 1, "at": "q = (0, 1/7, 1/9)", "equivalent_wavevectors": 4, "frequency_cm-1": 41, "speed_km_per_s": 3.8, "lifetime_ps": 7.7, "percent_of_heat": 2.7}, {"branch": 2, "at": "q = (0, 1/7, 1/9)", "equivalent_wavevectors": 4, "frequency_cm-1": 44, "speed_km_per_s": 3.8, "lifetime_ps": 7.5, "percent_of_heat": 2.7}, {"branch": 2, "at": "q = (1/3, 0, 1/9)", "equivalent_wavevectors": 4, "frequency_cm-1": 43, "speed_km_per_s": 4.2, "lifetime_ps": 6.5, "percent_of_heat": 2.6}], "heat_capacity_weighted_anharmonic_linewidth_percent_of_frequency": 7.3, "cubic_forces_at_classical_thermal_displacements_percent_of_harmonic": 22, "four_phonon_percent_of_heat_carrying_phonons_scattering": 21, "tunnelling_percent_of_conductivity": 41}, "ground_state": {"method": "r²SCAN+U", "program": "dft", "energy_above_hull_meV_per_atom": 157, "magnetic_order": "antiferromagnetic"}, "notes_on_the_results": {"notes": ["The conductivity would be 19% higher without four-phonon scattering, and unchanged in the relaxation-time approximation.", "Our own correction for the longest sound waves, which phono3py's mesh samples poorly, gives 9% of the conductivity.", "Tunnelling isn't calculated again for the mean values without four-phonon scattering, with one isotope of each element and in grains, but is held at 0.92 W/(m K).", "By the fitted force constants, the lowest optical mode at Γ is 71 cm⁻¹, with 58% of its kinetic energy on O (49% on O2) and 42% on Ca; and the lowest mode of the waves that double the cell, at the zone-boundary point q = (0, 0, 1) ≡ (1, 0, 0), is 65 cm⁻¹, with 43% of its kinetic energy on O (23% on O3 and 20% on O2), 35% on Ca and 22% on Cr (22% on Cr1).", "At 600 K its phonons are strongly damped. Heat then also shifts their frequencies, which is left out, and can change the value by a third or more.", "A separate calculation of its harmonic spectrum, by frozen waves, found no imaginary mode at its own wavevectors."]}, "run_times": {"this_property": ["Drawing of randomly displaced supercells: 3 s on 4 vCPUs (AMD EPYC).", "r²SCAN+U single point, 44 runs (spin-polarised): from 49 s (108 atoms, 3 k-points) to 6.3 min (180 atoms, 10 k-points) on 16 vCPUs (AMD EPYC), summing to 99 min.", "PBEsol+U single point (36 atoms, 24 k-points, spin-polarised): 53 s on 4 vCPUs (AMD EPYC).", "PBEsol+U single point, 2 runs (36 atoms, spin-polarised): 34 s (96 k-points) and 35 s (100 k-points) on 16 vCPUs (AMD EPYC).", "PBEsol+U relaxation (36 atoms, 50 k-points, spin-polarised, 5 steps): 57 s on 16 vCPUs (AMD EPYC).", "PBEsol+U single point with band energies, 2 runs (36 atoms, 100 k-points, spin-polarised): 62 s (bands at 34 k-points) and 1.7 min (bands at 91 k-points) on 16 vCPUs (AMD EPYC).", "PBEsol+U DFPT permittivity and Born charges with their ground state (36 atoms, 60 k-points, 240-point k-mesh for the field's response in a reduced basis, spin-polarised): 13 min on 32 vCPUs (AMD EPYC).", "phono3py and FourPhonon, phonon Boltzmann transport with three-phonon scattering and randomly sampled four-phonon processes, after a fit of force constants to given forces (18 atoms, 378 three-phonon q-points): 3.2 min on 16 vCPUs (AMD EPYC).", "Together these used 36 vCPU-hours."]}}